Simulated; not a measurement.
{"formula": "Se3S2", "space_group": "Cc", "property": "Raman spectrum", "method": {"name": "harmonic modes at Γ, from force constants by displacements in r²SCAN+rVV10, and Born charges and Raman tensors by perturbation theory in r²SCAN, with Placzek's formula for a powder's areas at 532 nm and 300 K, off resonance", "program": "The DFT code, with our own scripts for the modes, their symmetries and their areas", "known_error": "In our tests on 40 insulators, half of 110 measured Raman lines were met within 1.4%, and nine in ten within 7%; the line of largest area was the one that is measured strongest in 8 of 10 crystals (whose spectra we took from memory), and no efficiency was set against a measured one."}, "notes": ["Strongest means of largest area. Widths aren't calculated, and a narrow line may stand taller.", "Only a few kinds of bond are examined in naming a mode's motion, so it may also stretch others.", "Polar modes are given at their transverse frequencies, with only the Raman area that is scattered within about 15 cm⁻¹ of those. Their longitudinal and oblique waves scatter at other frequencies, and are left out of the lines, the total and the shares.", "Stability away from Γ wasn't calculated.", "The remaining notes are on the crystal's structure and ground state.", "The gap in r²SCAN+rVV10 is typically 20 to 30% too narrow, by our tests."], "caution": "Some of these results are doubtful; see the notes after them.", "structure": {"cell": {"a": 8.909, "b": 13.42, "c": 5.981, "beta": 114.75}, "sites": [["Se", "4a", 0, 0.0622, 0], ["Se", "4a", 0.1406, 0.3355, 0.477], ["Se", "4a", 0.368, 0.1548, 0.9423], ["S", "4a", 0.2218, 0.179, 0.5437], ["S", "4a", 0.3651, 0.4371, 0.1092]], "relaxed_in": "r²SCAN+rVV10", "starting_structure": "a calculated one from the Open Quantum Materials Database"}, "values": {"lines_allowed_by_symmetry": 27, "strongest_line_cm-1": 240, "strongest_line_percent_of_area": 18, "strongest_line_efficiency_1e-9_per_cm_per_sr": 3000, "total_efficiency_1e-9_per_cm_per_sr": 16000, "lines": [{"frequency_cm-1": 29, "symmetry": "A″", "area_percent_of_strongest": null, "kinetic_energy_and_motion": "Se 66%, S 34%"}, {"frequency_cm-1": 31, "symmetry": "A′", "area_percent_of_strongest": null, "kinetic_energy_and_motion": "Se 70%, S 30%"}, {"frequency_cm-1": 36, "symmetry": "A″", "area_percent_of_strongest": null, "kinetic_energy_and_motion": "Se 91%"}, {"frequency_cm-1": 39, "symmetry": "A′", "area_percent_of_strongest": null, "kinetic_energy_and_motion": "Se 75%, S 25%"}, {"frequency_cm-1": 51, "symmetry": "A″", "area_percent_of_strongest": 27, "kinetic_energy_and_motion": "Se 74%, S 26%"}, {"frequency_cm-1": 53, "symmetry": "A′", "area_percent_of_strongest": 10, "kinetic_energy_and_motion": "Se 79%, S 21%"}, {"frequency_cm-1": 64, "symmetry": "A″", "area_percent_of_strongest": 42, "kinetic_energy_and_motion": "Se 89%"}, {"frequency_cm-1": 74, "symmetry": "A′", "area_percent_of_strongest": 82, "kinetic_energy_and_motion": "Se 99%"}, {"frequency_cm-1": 82, "symmetry": "A′", "area_percent_of_strongest": 2, "kinetic_energy_and_motion": "Se 79%, S 21%"}, {"frequency_cm-1": 87, "symmetry": "A″", "area_percent_of_strongest": 8, "kinetic_energy_and_motion": "S 61%, Se 39%"}, {"frequency_cm-1": 106, "symmetry": "A″", "area_percent_of_strongest": 53, "kinetic_energy_and_motion": "Se 97%"}, {"frequency_cm-1": 120, "symmetry": "A′", "area_percent_of_strongest": 5, "kinetic_energy_and_motion": "Se 72%, S 28%"}, {"frequency_cm-1": 139, "symmetry": "A″", "area_percent_of_strongest": 7, "kinetic_energy_and_motion": "S 52%, Se 48%"}, {"frequency_cm-1": 151, "symmetry": "A′", "area_percent_of_strongest": 31, "kinetic_energy_and_motion": "S 70%, Se 30%"}, {"frequency_cm-1": 165, "symmetry": "A″", "area_percent_of_strongest": 3, "kinetic_energy_and_motion": "Se 62%, S 38%"}, {"frequency_cm-1": 177, "symmetry": "A″", "area_percent_of_strongest": 19, "kinetic_energy_and_motion": "Se 59%, S 41%"}, {"frequency_cm-1": 182, "symmetry": "A′", "area_percent_of_strongest": 9, "kinetic_energy_and_motion": "S 70%, Se 30%"}, {"frequency_cm-1": 233, "symmetry": "A″", "area_percent_of_strongest": "<1", "kinetic_energy_and_motion": "Se 89%"}, {"frequency_cm-1": 240, "symmetry": "A′", "area_percent_of_strongest": 100, "kinetic_energy_and_motion": "Se 99%"}, {"frequency_cm-1": 323, "symmetry": "A″", "area_percent_of_strongest": 15, "kinetic_energy_and_motion": "S 71%, Se 29%; stretches Se–S"}, {"frequency_cm-1": 324, "symmetry": "A′", "area_percent_of_strongest": 79, "kinetic_energy_and_motion": "S 73%, Se 27%; stretches Se–S"}, {"frequency_cm-1": 343, "symmetry": "A″", "area_percent_of_strongest": 4, "kinetic_energy_and_motion": "S 74%, Se 26%; stretches Se–S"}, {"frequency_cm-1": 346, "symmetry": "A′", "area_percent_of_strongest": 24, "kinetic_energy_and_motion": "S 68%, Se 32%; stretches Se–S"}, {"frequency_cm-1": 355, "symmetry": "A′", "area_percent_of_strongest": 1, "kinetic_energy_and_motion": "S 79%, Se 21%; stretches Se–S"}, {"frequency_cm-1": 363, "symmetry": "A″", "area_percent_of_strongest": 9, "kinetic_energy_and_motion": "S 72%, Se 28%; stretches Se–S"}, {"frequency_cm-1": 414, "symmetry": "A′", "area_percent_of_strongest": 15, "kinetic_energy_and_motion": "S 71%, Se 29%; stretches Se–S"}, {"frequency_cm-1": 424, "symmetry": "A″", "area_percent_of_strongest": 3, "kinetic_energy_and_motion": "S 76%, Se 24%; stretches Se–S"}], "optical_modes_by_where_symmetry_allows_them": {"Raman and infrared": "13A′ + 14A″"}, "mean_electronic_permittivity": 5.32}, "ground_state": {"method": "r²SCAN+rVV10", "program": "dft", "energy_above_hull_meV_per_atom": 121, "magnetic_order": "none"}, "notes_on_the_results": {"notes": ["Its lines under 50 cm⁻¹ aren't counted among the strongest, in the shares or in the efficiencies. They lie close to the laser's own line, and their areas go nearly as the inverse square of an unsure frequency. As calculated, and in percent of the strongest line above 50 cm⁻¹, those areas are 15 at 29, 8 at 31, 7 at 36 and 9 at 39 cm⁻¹.", "The line at 74 cm⁻¹ is 82% as strong as the strongest, so a small error could make them change places.", "In the vibration at 240 cm⁻¹, with the largest move of an atom taken as 0.1 Å, the first-order changes of length include 0.00 to +0.04 Å for Se–S (2.13 to 2.31 Å long, and changing most at 2.20) and −0.20 Å for Se–Se (2.35 Å long).", "For the three strongest lines above 50 cm⁻¹, the sites with at least 15% of the kinetic energy are: Se2 (50%) and Se3 (49%) in the A′ line at 240 cm⁻¹; Se3 (92%) in the A′ line at 74 cm⁻¹; S2 (72%) and Se1 (27%) in the A′ line at 324 cm⁻¹. An element's sites are numbered in the structure's order.", "With a least direct gap of only 1.91 eV in r²SCAN+rVV10, the Raman strengths are rough, and in our test a gap of 1.2 eV gave ZnO the wrong strongest line. They grow fast as a gap narrows, so any error in the gap shows in them, and a laser of 2.33 eV that is near the real gap, or above it, gives other strengths, by resonance.", "The remaining notes are on the crystal's structure and ground state.", "The crystal's relaxation moved far from the starting structure."]}, "run_times": {"this_property": ["r²SCAN+rVV10 finite-difference Γ-point phonons with their ground state (10 atoms, 54 k-points): 84 s on 16 vCPUs (AMD EPYC).", "r²SCAN DFPT permittivity and Born charges with their ground state (10 atoms, 54 k-points, further k-points of its own for the field's response): 38 s on 16 vCPUs (AMD EPYC).", "r²SCAN DFPT Raman tensors and χ⁽²⁾ with their ground state (10 atoms, 36 k-points, 96-point k-mesh for the density and further k-points of its own for the field's response): 3.4 min on 16 vCPUs (AMD EPYC).", "Together these used 87 vCPU-minutes."]}}